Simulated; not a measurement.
{"formula": "TiMoSi4", "space_group": "C2/m", "property": "optical response and colour of a metal", "method": {"name": "r²SCAN", "program": "dft", "known_error": "In our tests on 21 metals, its reflectance near 633 nm missed the measured one by 4 percentage points in the median, but by 19 to 28 in copper, TiN and AuAl₂, and in an earlier test by 38 in VN."}, "notes": ["The spectrum is that of independent particles, without local fields or spin–orbit coupling. The free electrons' damping isn't calculated, but taken as 0.1 eV. The transitions between bands are smeared by 0.1 eV, and their lifetimes, which would smooth peaks and dips, are left out.", "A reflectance is a flat surface's at normal incidence, and the colour is that of its mirror reflection in daylight. They and ε are means over polarisations. The film is free-standing and has that mean ε, and the sunlight is AM1.5G. The sphere is far smaller than the wavelength, and a value for a range is a mean over photon energy. The dip is the lowest clear local minimum from 390 to 750 nm, and its place is only rough.", "The lowest plasmon is taken as the first energy at which ε₁ rises through zero with an ε₂ under 2, or under 5 if that zero is sharp. The strongest peak of energy loss can lie far higher. Over 8 eV ε₁ often grazes zero, so the plasmon can be many eV wide, and another zero could have counted. Its energy hasn't been tested against measurement."], "structure": {"cell": {"a": 8.608, "b": 3.167, "c": 6.506, "beta": 112.1}, "sites": [["Ti", "2a", 0, 0, 0], ["Mo", "2c", 0, 0, 0.5], ["Si", "4i", 0.3335, 0, 0.1726], ["Si", "4i", 0.3341, 0, 0.6639]], "relaxed_in": "r²SCAN", "starting_structure": "a calculated one from the Alexandria database"}, "values": {"unscreened_plasma_energy_of_free_electrons_eV": 4.78, "least_unscreened_plasma_energy_over_polarisations_eV": 3.78, "polarisation_of_plasmon_and_onset": "in the direction in which the crystal conducts best", "lowest_plasmon_eV": 20.54, "interband_onset_eV": null, "reflectance_percent": {"450 nm": 44, "550 nm": 47, "633 nm": 47, "650 nm": 47}, "permittivity_at_633_nm": {"ε1": 11, "ε2": 19}, "dip_in_reflectance": {"wavelength_nm": 430, "reflectance_percent": 43}, "interband_ε2": {"0.5 eV": 23, "0.75 eV": 19, "1 eV": 22, "1.25 eV": 20, "1.5 eV": 19, "2 eV": 19, "3 eV": 15, "5 eV": 18}, "colour_CIELAB": {"L*": 74, "a*": 0, "b*": 3, "C*": 3}, "sunlight_absorbed_by_an_opaque_piece_percent": 49, "daylight_through_a_10_nm_film_percent": 24, "width_of_hyperbolic_range_eV": 0.0, "absorption_of_a_small_sphere_in_water_um2_per_um3": {"400 to 700 nm": 9.6, "700 to 1350 nm": 5.8}, "mean_interband_ε2_from_800_to_2500_nm": 20}, "ground_state": {"method": "r²SCAN", "program": "dft", "energy_above_hull_meV_per_atom": 99, "magnetic_order": "none"}, "notes_on_the_results": {"notes": ["The free electrons' plasma energy is 4.78 eV (5.6 along b, 4.8 at 12° from c and 3.8 at 34° from a). The plasmon is given for light polarised in the direction in which the crystal conducts best. That polarisation's ε₁ first rises through zero at 1.53 eV, but with an ε₂ of 17 that is too damped to count as a plasmon. The lowest zero that is sharp, or has little loss, is the plasmon at 20.54 eV.", "Up to 8 eV, the mean ε₂ of the transitions between bands has local peaks of 21 at 4.2 eV and 22 at 5.5 eV. For light polarised in the direction in which the crystal conducts best, the ε₂ of the transitions between bands is already over 1 at 0.3 eV, the lowest energy that is looked at, so no onset is given. A clear window, in which it stays under 1 just above the plasmon, is looked for only where the plasmon lies under 5 eV.", "At 633 nm, by axis, ε is 7.8 + 16i along b, 8.1 + 21i at 22° from a and 16 + 20i at 44° from c. Depending on the polarisation, the reflectance runs from 43 to 54%, a contrast of 11 points.", "The absorption of a small sphere of it in water has no strong, clear peak between 0.5 and 5 eV, but rises to 26 μm² per μm³ by 5 eV. The sphere's plasmon needs ε₁ near −3.5 and a small ε₂.", "From 0.62 eV to 1.52 eV, ε₁ is negative for one polarisation and positive for another, and that is the widest of several such stretches. But to count as hyperbolic it has to be larger in size than ε₂ in both, and no such range is 0.05 eV wide. Within that stretch it comes nearest at 0.84 eV, where ε is −13 + 17i at 9° from c and 16 + 30i nearly perpendicular to the bc plane."]}, "run_times": {"this_property": ["r²SCAN single point with independent-particle optics (6 atoms, 735 k-points, 59 bands, k·p interpolation between the k-points): 89 s on 4 vCPUs (Intel Xeon)."]}}